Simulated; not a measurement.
{"formula": "TiFe", "space_group": "Pm-3m", "property": "relaxed structure and formation energy", "method": {"name": "r²SCAN", "program": "dft", "known_error": "On alloys and other crystals with few anions or none in our tests, it missed measured formation enthalpies by 0.05 eV per atom and volumes by 1.5% on average. Its competing phases and elements may have used any of our builds. Put on one zero, their energies agreed within 0.13 meV per atom in nine of ten, but about one magnetic run in fifty ended in another state."}, "notes": ["The hull is built from a list of measured and predicted phases of these elements, in the same method. Most of those were relaxed by a learned potential and then loosely by DFT, which in a few left the potential's cell as it was.", "In our tests the cohesive energies of 22 transition metals missed by 0.4 eV per atom on average, and a compound carries its elements' errors in proportion.", "The states at the Fermi level are averaged over about 0.1 eV.", "The formation energy is relative to ω-Ti (lower in r²SCAN than its usual form) and ferromagnetic bcc Fe.", "r²SCAN puts the magnetic metals Cr, Fe and Co too low in energy beside many of their compounds, so one that has been made can seem unstable, most of all where that element is among its competing phases. In our tests, the formation energies of CoSb, Co₂P, Zr₂Co, HfCo₂, FeGe, FeSi and Cr₃Si lay about 0.1 to 0.2 eV per atom above measured ones, but those of Pt's alloys with Cr or Fe (CrPt₃, FePt, FePt₃ and Fe₃Pt) lay about as far below."], "values": {"formation_energy_eV_per_atom": -0.229, "energy_above_hull_meV_per_atom": 0, "cohesive_energy_eV_per_atom": 4.9, "band_gap_eV": 0.0, "states_at_fermi_level_per_eV_per_atom": 0.19, "unenhanced_sommerfeld_coefficient_mJ_per_K2_per_mol_of_atoms": 0.44, "density_g_per_cm3": 6.79, "volume_Å3_per_atom": 12.68, "magnetic_order": "none", "dimensions_of_bonding": 3, "is_polar": false, "nearest_neighbours_Å": {"Ti–Fe": 2.54}, "neighbours": {"Ti": "8 Fe at 2.54 Å and 6 Ti at 2.94 Å", "Fe": "8 Ti at 2.54 Å and 6 Fe at 2.94 Å"}, "lowest_mixture_of_other_formulas": [{"formula": "Ti3Fe2", "space_group": "P4/mmm", "share_of_atoms": 0.625, "formation_energy_eV_per_atom": -0.157, "structure_is_from": "Alexandria"}, {"formula": "TiFe2", "space_group": "Fd-3m", "share_of_atoms": 0.375, "formation_energy_eV_per_atom": -0.218, "structure_is_by_analogy": true}], "energy_above_that_mixture_meV_per_atom": -49}, "measured": ["Measured at an unlisted temperature: a = 2.976 Å (Ray et al., Metallurgical Transactions 3, 627, 1972; COD 1522778). The relaxed volume is 3.8% smaller.", "The measured enthalpy of formation is −0.233 eV per atom, at 298 K, by solution calorimetry, taken here to be of the form with space group Pm-3m (Gąsior and Dębski, Archives of Metallurgy and Materials, 2012).", "Measurements find no magnetic order (quoted by Köble, thesis, 2001).", "The measured isomer shift of its Fe atoms is −0.145 mm/s, against α-iron, by Mössbauer spectroscopy (quoted by Wright et al., arXiv:1604.08425, 2016).", "The measured elastic constants are C₁₁ = 310 GPa and C₄₄ = 74.9 GPa, by ultrasonic resonance and velocity, on a single crystal (quoted by Chanbi et al., Materials, 2019).", "The measured elastic constant C₁₂ is 86 GPa, by ultrasonic measurements, on a single crystal (quoted by Chanbi et al., Materials, 2019).", "A measured enthalpy of formation is usually for about 298 K, and from the elements in their standard states. It includes zero-point motion and the heat that the compound and its elements take up from 0 K, which a calculated formation energy leaves out.", "Measured: Sommerfeld coefficient 0.09 mJ/(K²·mol of atoms) (CsCl type, annealed).", "Measured: band gap 0 eV (CsCl type, a metal, no gap).", "Measured: density 6.5 g/cm³ (298 K, as-cast).", "Measured: density 6.5 g/cm³ (CsCl type).", "Measured: formation enthalpy -45 kJ/mol, or -0.2332 eV/atom (298 K, solution calorimetry in liquid Al).", "Measured: formation enthalpy -45 kJ/mol (at 298 K, by solution calorimetry).", "Measured: formation enthalpy -45 kJ/mol (298 K, solution calorimetry in liquid Al).", "Measured: volume 13.18 Å³/atom (diffraction)."], "structure": {"cell": {"a": 2.938}, "sites": [["Ti", "1a", 0, 0, 0], ["Fe", "1b", 0.5, 0.5, 0.5]], "relaxed_in": "r²SCAN", "before_relaxation": {"source": "a guess, made by putting other elements into another crystal's structure, and relaxing or resizing it with learned potentials", "space_group": "Cmcm", "cell": {"a": 2.944, "b": 9.086, "c": 4.271}, "sites": [["Ti", "4c", 0, 0.1343, 0.25], ["Fe", "4c", 0, 0.4058, 0.25]]}}, "notes_on_the_results": {"notes": ["A learned potential took the first steps in at least one of the crystal's relaxations, and DFT finished the one that gave this structure. No distortion of lower symmetry was looked for, except any that an order of spins or orbitals brings, so the crystal may be unstable against one.", "The crystal's relaxation began in space group Cmcm with 4 atoms in the primitive cell, and ended within 0.03 Å of the higher symmetry of space group Pm-3m.", "The TiFe₂ in the mixture lies 7 meV per atom below a measured form, which is in space group P6_3/mmc (COD 1539904).", "Another structure of this formula, one built by analogy with a form of TiNi, in space group Cmcm, lies 271 meV per atom above the crystal.", "The relaxed crystal is itself among the listed phases, one from the Materials Project, and the Materials Project or the COD lists a sample in its space group.", "This is the lowest state found from ten collinear starts. With the two compared states relaxed and with the full k-points, the best magnetic state is ferrimagnetic, with moments of up to 1.8 μB, and lies 38 meV per Fe higher.", "Its electrons could fill whole bands, but these overlap the next by at least 1.34 eV."]}, "run_times": {"relaxation_and_ground_state": ["The learned potential PET-OMat, first guess at the structure, which DFT may not use (4 atoms): 7 s on 4 vCPUs (Intel Xeon).", "r²SCAN single point, 6 runs (spin-polarised): from 11 s (4 atoms, 560 k-points, light settings) to 28 s (4 atoms, 1,024 k-points, light settings) on 4 vCPUs, summing to 1.8 min.", "r²SCAN relaxation, 3 runs (4 atoms): from 10 s (648 k-points, 5 steps) to 27 s (648 k-points, spin-polarised, 8 steps) on 4 vCPUs (Intel Xeon), summing to 59 s.", "r²SCAN relaxation, 10 runs: from 6 s (4 atoms, 756 k-points, spin-polarised, 5 steps) to 2.8 min (16 atoms, 192 k-points, spin-polarised, 15 steps) on 16 vCPUs, summing to 6.8 min.", "r²SCAN single point, 16 runs: from 5 s (4 atoms, 560 k-points, light settings) to 19 s (8 atoms, 240 k-points, spin-polarised, light settings) on 4 vCPUs, summing to 3.1 min.", "r²SCAN single point, 3 runs (spin-polarised): from 5 s (8 atoms, 288 k-points, light settings) to 18 s (16 atoms, 192 k-points, light settings) on 16 vCPUs, summing to 37 s.", "r²SCAN relaxation (16 atoms, 420 k-points, 4 steps): 2.4 min on 16 vCPUs (Intel Xeon).", "r²SCAN relaxation, 4 runs (2 atoms): from 10 s (3,456 k-points, 4 steps) to 73 s (8,788 k-points, spin-polarised, 5 steps) on 4 vCPUs (Intel Xeon), summing to 2.1 min.", "r²SCAN single point, 10 runs: from 6 s (2 atoms, 2,000 k-points, spin-polarised, light settings) to 32 s (8 atoms, 500 k-points, spin-polarised, light settings) on 4 vCPUs (Intel Xeon), summing to 2.6 min.", "r²SCAN single point with band energies (2 atoms, 13×13×13 k-mesh, bands at 288 k-points): 6 s on 4 vCPUs (Intel Xeon).", "Together these used 3.3 vCPU-hours."]}}